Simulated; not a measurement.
{"material": "Al0.75Sc0.25N with B on 8.33% of the cation sites, as a (0001) film at +3% biaxial strain", "wanted": "its permittivity, stiffness and piezoelectric constants", "series": ["Wurtzites with 4 B on cation sites, in a cell of 48 formula units, as a film at +3% strain: the host changes", "Al0.75Sc0.25N with 4 B on cation sites, in a cell of 48 formula units, as a film: the strain changes", "Al0.75Sc0.25N with 4 X on cation sites, in a cell of 48 formula units, as a film at +3% strain: the element X changes", "Al0.75Sc0.25N with n B on cation sites, in a cell of 48 formula units, as a film at +3% strain: the number n changes"], "method": "Plane-wave PAW DFT in our DFT code, at 0 K, in a neutral periodic cell of 48 formula units, Al32Sc12B4N48, with a smooth cutoff centred at 570 eV (510 in HSE06). Structures were searched with the learned potential PET-MAD, and relaxed on the forces of r²SCAN+rVV10. The cations are in one fixed quasi-random arrangement. The film is a bulk cell with no surfaces, whose plane is held at this strain from the same composition's stress-free wurtzite phase (positive is tensile). Its height is free. Values in r²SCAN, PBEsol and LDA are each relaxed again in that functional, on its own lattice. Gaps are between the last filled and the first empty level on four k-points that include Γ, after a search for lower electronic states, and HSE06's are on the r²SCAN+rVV10 structures. Optical permittivities and Born charges are by perturbation theory, on k-points that our DFT code refines. The ions' harmonic response, the stiffness and the Berry phases are by finite differences on the k-point (¼, ¼, ¼).", "definitions": "Permittivities are relative and at fixed strain, stiffnesses are at fixed field, and piezoelectric constants are the proper ones. All are those of one domain, with no part from moving walls, hopping defects or a change of phase. Axis 3 is c, from a cation to the anion that it bonds along c, and the tensors are averaged about it. d33f = e33/C33 and e31f = e31 − e33·C13/C33 are a clamped film's, kt² = e33²/(e33² + ε₀·ε33·C33), and the sound speed is the longitudinal one at open circuit. Stiffnesses are the slopes of the stress in the strained state, and C13 is that of σ3. The effective polar frequency is that at which one vibration with all the Born charges' strength would give the ions' part of the permittivity. The shifts are means along axis 3, for a field or a strain along it, and linearity is tested only there. Coordinations are Hoppe's effective ones.", "known_errors": ["Mean errors of r²SCAN+rVV10 against measurements at room temperature, with marks that were set beforehand: undoped wurtzites' stiffness, 5% on 15 values (mark 10%); undoped wurtzites' piezoelectric constants, 17% on 6 values (mark 20%); undoped wurtzites' static permittivity, 8% on 5 values (mark 15%); AlScN's stiffness, 5% on 14 values (mark 10%) and 8% on 6 changes with doping (mark 50%); AlScN's piezoelectric constants e, 10% on 11 values (mark 20%) and 22% on 2 changes with doping (mark 50%); AlScN's piezoelectric constants d, 13% on 7 values (mark 30%); d33 in wurtzite alloys other than AlScN, 57% on 4 values (mark 30%), which misses; their gain in d33, 37% on 6 changes with doping (mark 50%); AlN alloys' coupling, 36% on 7 values (mark 30%) and 65% on 2 changes with doping (mark 50%), which misses; AlN alloys' sound speed, 6% on 5 values (mark 7%) and 20% on 3 changes with doping (mark 50%); AlN alloys' static permittivity, 19% on 8 values (mark 20%); wurtzites' optical permittivity, 12% on 11 values (mark 10%) and 37% on 5 changes with doping (mark 50%), which misses.", "For AlN and its alloys alone, the sizes were off by these amounts: static permittivity −35 to +15% (9 values); constants e −13 to +24% (14 values); constants d −22 to +28% (9 values); coupling −4 to +94% (7 values); stiffness −16 to +14% (19 values); optical permittivity −6 to −3% (3 values).", "Most alloys' measured values are films' or resonators', and laboratories differ by up to about half, so that error may not all be the method's. Strained films, GaN's piezoelectric constants and hosts other than AlN, GaN and ZnO weren't checked against measurements.", "Against denser k-meshes, in three alloys, the semilocal permittivities, stiffnesses and e33 moved by 0.2% at most, and the shears' e by under 2%.", "In 8 polar cells VASP, along our DFT code's patterns of shifts, differed on average by 12.6% in the ions' part of ε33, 1.2% in e33 and 0.3% in C33.", "In 12 nitride alloys, the standard deviation between two or three quasi-random arrangements was 0 to 8% in e33, 1 to 12% in d33f and 0 to 5% in ε33."], "phases": {"wurtzite": {"static_permittivity_33": {"r²SCAN+rVV10": 14.22, "r²SCAN": 14.17, "PBEsol": 15.64, "LDA": 15.5}, "static_permittivity_11": {"r²SCAN+rVV10": 10.1, "r²SCAN": 10.15, "PBEsol": 10.73, "LDA": 10.52}, "optical_permittivity_33": {"r²SCAN+rVV10": 5.16, "r²SCAN": 5.13, "PBEsol": 5.68, "LDA": 5.62}, "optical_permittivity_11": {"r²SCAN+rVV10": 4.95, "r²SCAN": 4.92, "PBEsol": 5.41, "LDA": 5.36}, "e33_C_per_m2": {"r²SCAN+rVV10": 3.17, "r²SCAN": 3.06, "PBEsol": 3.45, "LDA": 3.62}, "e31_C_per_m2": {"r²SCAN+rVV10": -0.49, "r²SCAN": -0.45, "PBEsol": -0.52, "LDA": -0.56}, "e15_C_per_m2": {"r²SCAN+rVV10": -0.06, "r²SCAN": -0.04, "PBEsol": -0.08, "LDA": -0.08}, "d33f_pm_per_V": {"r²SCAN+rVV10": 17.9, "r²SCAN": 16.95, "PBEsol": 23.02, "LDA": 23.87}, "e31f_C_per_m2": {"r²SCAN+rVV10": -2.55, "r²SCAN": -2.37, "PBEsol": -3.13, "LDA": -3.43}, "thickness_coupling_kt2_percent": {"r²SCAN+rVV10": 31.0, "r²SCAN": 29.2, "PBEsol": 36.4, "LDA": 38.6}, "C33_GPa": {"r²SCAN+rVV10": 177, "r²SCAN": 180, "PBEsol": 150, "LDA": 152}, "C11_GPa": {"r²SCAN+rVV10": 272, "r²SCAN": 269, "PBEsol": 257, "LDA": 271}, "C12_GPa": {"r²SCAN+rVV10": 116, "r²SCAN": 112, "PBEsol": 115, "LDA": 124}, "C13_GPa": {"r²SCAN+rVV10": 115, "r²SCAN": 113, "PBEsol": 114, "LDA": 120}, "C44_GPa": {"r²SCAN+rVV10": 118, "r²SCAN": 117, "PBEsol": 111, "LDA": 117}, "sound_speed_along_c_km_per_s": {"r²SCAN+rVV10": 8.9, "r²SCAN": 8.9, "PBEsol": 8.52, "LDA": 8.61}, "gap_eV": {"r²SCAN+rVV10": 2.25, "r²SCAN": 2.28, "PBEsol": 1.88, "LDA": 1.82, "HSE06": 3.1}, "lattice_constants_A": {"r²SCAN+rVV10": [3.302, 4.791], "r²SCAN": [3.306, 4.809], "PBEsol": [3.307, 4.767], "LDA": [3.282, 4.713]}, "what_explains_them_in_r²SCAN+rVV10": {"c_over_a": 1.451, "mean_u": 0.4004, "least_and_most_buckling_of_a_column_A": [0.18, 0.82], "volume_per_cation_site_A3": 22.62, "density_g_per_cm3": 3.24, "by_element": {"Al": {"coordination": 3.9, "bond_A": 1.917, "bader_charge_e": 2.49, "born_charge_11_33_e": [2.63, 2.82], "shift_against_N_pm_per_MV_per_cm": 0.31, "shift_against_N_pm_per_percent_of_strain": 1.42}, "B": {"coordination": 2.9, "bond_A": 1.513, "bader_charge_e": 2.24, "born_charge_11_33_e": [2.15, 2.61], "shift_against_N_pm_per_MV_per_cm": 0.16, "shift_against_N_pm_per_percent_of_strain": 0.69}, "Sc": {"coordination": 4.1, "bond_A": 2.107, "bader_charge_e": 1.9, "born_charge_11_33_e": [3.02, 3.37], "shift_against_N_pm_per_MV_per_cm": 0.58, "shift_against_N_pm_per_percent_of_strain": 2.58}, "N": {"coordination": 3.2, "bond_A": 1.852, "bader_charge_e": -2.32, "born_charge_11_33_e": [-2.68, -2.94]}}, "mean_stress_in_the_plane_GPa": 8.4, "effective_polar_frequency_11_33_per_cm": [578, 476], "ions'_part_of_the_permittivity_33": {"linear": 9.07, "between fields of ±1 MV/cm": 9.04}, "with_the_ions_clamped": {"e33_C_per_m2": -0.34, "C33_GPa": 375}, "ions'_part_of_e33_C_per_m2": {"linear": 3.51, "between strains of ±0.5%": 3.51}}}}, "changes": {"from": "Al0.75Sc0.25N with B on 8.33% of the cation sites, as a (0001) film at 0% biaxial strain", "the wurtzite phase's static permittivity along c": {"r²SCAN+rVV10": 2.08, "r²SCAN": 2.01, "PBEsol": 2.62, "LDA": 2.69, "methods_agree_on_the_sign": "yes"}, "the wurtzite phase's e33, in C/m²": {"r²SCAN+rVV10": 0.93, "r²SCAN": 0.91, "PBEsol": 1.07, "LDA": 1.09, "methods_agree_on_the_sign": "yes"}, "the wurtzite phase's d33 with its plane clamped, in pm/V": {"r²SCAN+rVV10": 8.72, "r²SCAN": 8.26, "PBEsol": 12.2, "LDA": 12.57, "methods_agree_on_the_sign": "yes"}, "the wurtzite phase's thickness coupling kt², in %": {"r²SCAN+rVV10": 14.9, "r²SCAN": 14.4, "PBEsol": 18.1, "LDA": 18.5, "methods_agree_on_the_sign": "yes"}, "the wurtzite phase's C33, in GPa": {"r²SCAN+rVV10": -67, "r²SCAN": -68, "PBEsol": -70, "LDA": -72, "methods_agree_on_the_sign": "yes"}}, "r²SCAN+rVV10_structure_of_the_wurtzite_phase": {"cell_A": [[9.906, 0.0, 0.0], [0.0, 11.439, 0.0], [0.0, 0.0, 9.583]], "fractional_positions": {"Al": "0.9999 0.9988 0.0023; 0.1694 0.2461 0.9995; 0.0033 0.1655 0.2518; 0.1578 0.4058 0.2465; 0.9934 0.0046 0.5053; 0.1563 0.2601 0.5063; 0.0045 0.1742 0.7529; 0.0093 0.4865 0.9807; 0.1532 0.9204 0.2595; 0.9819 0.4943 0.4963; 0.1497 0.7526 0.5053; 0.9726 0.6511 0.7468; 0.1558 0.9157 0.7491; 0.3345 0.1716 0.2605; 0.5010 0.4084 0.2538; 0.5158 0.2503 0.5003; 0.3311 0.4972 0.0080; 0.4894 0.7496 0.0021; 0.5060 0.9200 0.2588; 0.5061 0.7505 0.5072; 0.5026 0.9140 0.7481; 0.8506 0.2427 0.9946; 0.6753 0.1606 0.2543; 0.6747 0.0000 0.5089; 0.8380 0.2588 0.4970; 0.6886 0.1725 0.7461; 0.8402 0.7390 0.0074; 0.8383 0.9222 0.2560; 0.6722 0.5043 0.5021; 0.8246 0.7527 0.5006; 0.6639 0.6696 0.7589; 0.8409 0.9124 0.7508", "B": "0.2061 0.3891 0.7723; 0.9937 0.7176 0.2798; 0.8871 0.3938 0.7654; 0.6091 0.5301 0.0256", "Sc": "0.1404 0.7447 0.9919; 0.3307 0.0000 0.9965; 0.5150 0.2601 0.9923; 0.3314 0.9956 0.4858; 0.3387 0.1684 0.7302; 0.5082 0.4234 0.7399; 0.3170 0.6693 0.2448; 0.3219 0.4892 0.4835; 0.3231 0.6600 0.7362; 0.6753 0.9954 0.9845; 0.8340 0.4172 0.2177; 0.6672 0.6738 0.2356", "N": "0.9986 0.0039 0.2015; 0.1704 0.2424 0.1984; 0.0017 0.1679 0.4517; 0.1389 0.4120 0.4401; 0.9982 0.0075 0.7013; 0.1600 0.2734 0.7064; 0.0102 0.1592 0.9486; 0.1841 0.4066 0.9278; 0.0154 0.4799 0.1709; 0.1274 0.7565 0.2194; 0.9894 0.6743 0.4309; 0.1458 0.9134 0.4560; 0.9568 0.4926 0.6904; 0.1370 0.7485 0.7061; 0.9766 0.6459 0.9390; 0.1540 0.9194 0.9469; 0.3307 0.0011 0.2297; 0.5063 0.2430 0.2116; 0.3329 0.1846 0.4662; 0.5157 0.4112 0.4508; 0.3299 0.9850 0.7080; 0.5255 0.2432 0.7002; 0.3346 0.1757 0.9477; 0.5088 0.4507 0.9591; 0.3304 0.4818 0.2124; 0.4885 0.7650 0.1991; 0.3260 0.6779 0.4724; 0.5184 0.9126 0.4567; 0.3000 0.4727 0.7024; 0.5072 0.7548 0.7051; 0.3279 0.6606 0.9700; 0.5002 0.9044 0.9449; 0.6704 0.9969 0.2058; 0.8378 0.2341 0.1929; 0.6774 0.1637 0.4544; 0.8239 0.4181 0.4345; 0.6758 0.0009 0.7108; 0.8506 0.2659 0.6951; 0.6892 0.1719 0.9413; 0.8739 0.3902 0.9165; 0.6421 0.5003 0.1705; 0.8630 0.7559 0.2087; 0.6649 0.6698 0.4463; 0.8342 0.9187 0.4543; 0.6507 0.5260 0.6871; 0.8250 0.7516 0.6985; 0.6550 0.6556 0.9719; 0.8508 0.8994 0.9491"}}, "run_times": ["one phase's search with PET-MAD, and its r²SCAN+rVV10 relaxations in our DFT code, 2 runs (96 atoms): 271 to 345 s each on 8 vCPUs (AMD EPYC).", "one phase's r²SCAN+rVV10 relaxations in our DFT code as a clamped film, with starts and steps from PET-MAD (96 atoms): 152 s on 8 vCPUs (Intel Xeon).", "r²SCAN+rVV10 relaxations and responses to fields and strains, for 1 phase, in our DFT code (96 atoms): 2,385 s on 8 vCPUs (Intel Xeon).", "the phases relaxed again in r²SCAN, in our DFT code, with steps from PET-MAD (96 atoms): 72 s on 8 vCPUs (AMD EPYC).", "r²SCAN relaxations and responses to fields and strains, for 1 phase, in our DFT code (96 atoms): 720 s on 16 vCPUs (AMD EPYC).", "the phases relaxed again in PBEsol, in our DFT code, with steps from PET-MAD (96 atoms): 128 s on 8 vCPUs (Intel Xeon).", "PBEsol relaxations and responses to fields and strains, for 1 phase, in our DFT code (96 atoms): 799 s on 16 vCPUs (AMD EPYC).", "the phases relaxed again in LDA, in our DFT code, with steps from PET-MAD (96 atoms): 59 s on 8 vCPUs (AMD EPYC).", "LDA relaxations and responses to fields and strains, for 1 phase, in our DFT code (96 atoms): 420 s on 16 vCPUs (Intel Xeon).", "HSE06 single points in our DFT code, with a search for lower electronic states (96 atoms): 234 s on 16 vCPUs (Intel Xeon)."]}